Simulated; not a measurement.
{"formula": "Sr2Rh4GaSb3", "space_group": "P-4m2", "property": "surface energy and work function", "of": {"face": "(1 0 1)", "terminations": ["2 Sr, with RhSb at 1.03 Å beneath it as cut", "RhGa, with RhSb at 0.53 Å beneath it as cut"]}, "method": {"name": "r²SCAN on a slab", "program": "dft", "known_error": "In our r²SCAN tests, work functions were 0.2 eV too low on average and up to 0.7 (37 faces of 16 crystals), and five elements' mean surface energies within 21% of measurement; compounds' are untested."}, "notes": ["The surface stress is rough: in our test on one face of a metal, it went from 0.8 to 1.9 N/m with the mesh and the thickness.", "The cut breaks 15.5 Sr–Rh (3.40 to 3.53 Å), 9.7 Sr–Sb (3.40 to 3.44 Å), 5.8 Rh–Sb (2.59 to 2.64 Å), 5.8 Sr–Ga (3.44 Å), 3.9 Ga–Sb (3.14 Å), 3.9 Rh–Rh (3.14 Å) and 1.9 Rh–Ga (2.59 Å) bonds per nm², for the two new faces together.", "The slab's two sides differ, so its energy and stress are their means, and any pair of numbers is in the order of the terminations.", "The slab is bare and stoichiometric. A learned potential (PET-OMat) chose its cut and starting positions, from which r²SCAN relaxed it, with its middle held. A reconstruction may have been missed, and no other thickness was tried.", "The values leave out spin–orbit coupling."], "values": {"mean_surface_energy_J_per_m2": 1.01, "work_function_eV": [2.16, 4.64], "mean_tensile_surface_stress_averaged_over_directions_N_per_m": 0.9, "outer_atoms_move_out_from_slab_middle_A": [{"Sr": -0.22}, {"Ga": -0.14, "Rh": -0.47}]}, "structure": {"cell": {"a": 4.439, "c": 10.762}, "sites": [["Sr", "2g", 0, 0.5, 0.2555], ["Rh", "1a", 0, 0, 0], ["Rh", "1b", 0.5, 0.5, 0], ["Rh", "2g", 0, 0.5, 0.6237], ["Ga", "1c", 0.5, 0.5, 0.5], ["Sb", "1d", 0, 0, 0.5], ["Sb", "2g", 0, 0.5, 0.8665]], "relaxed_in": "r²SCAN", "starting_structure": "a calculated one from the Alexandria database", "slab": {"atoms": 30, "thickness_A": 12.3, "surface_cell": {"a": 4.44, "b": 11.64, "gamma": 90.0}}}, "ground_state": {"method": "r²SCAN", "program": "dft", "energy_above_hull_meV_per_atom": 17, "magnetic_order": "none"}, "notes_on_the_results": {"notes": ["Another cut of this face gives 0.99 J/m², as the mean of its two sides."]}, "run_times": {"this_property": ["The learned potential PET-OMat, first guess at the structure, which DFT may not use (10 atoms): 10 s on 4 vCPUs (AMD EPYC).", "The learned potential PET-OMat, screening and relaxations of candidate slabs, 4 runs (at most 112 atoms): from 22 s (1 face) to 4.3 min (13 faces) on 16 vCPUs, summing to 6.0 min.", "r²SCAN relaxation in a fixed cell, 5 runs (cell with vacuum): from 23 s (10 atoms, 81 k-points, 4 steps) to 3.1 min (60 atoms, 20 k-points, 7 steps) on 16 vCPUs, summing to 6.0 min.", "r²SCAN single point, 9 runs: from 16 s (10 atoms, 1,170 k-points) to 5.2 min (60 atoms, 35 k-points, cell with vacuum) on 16 vCPUs, summing to 12 min.", "r²SCAN single point (10 atoms, 169 k-points, cell with vacuum): 39 s on 4 vCPUs (AMD EPYC).", "Together these used 6.3 vCPU-hours.", "These runs were for 5 cuts of its faces together."]}}